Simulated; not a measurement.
{"formula": "Ni3Zn5", "space_group": "Cmmm", "property": "electric field gradients and quadrupole couplings", "method": {"name": "r²SCAN", "program": "our DFT code", "known_error": "In our tests on 74 crystals, 83 quadrupole couplings of various elements lay typically 10% from the measured ones, and within 25% four times in five, though small ones can be far off."}, "notes": ["The gradients are for atoms at rest. Vzz is the tensor's principal value of largest size. A coupling is the size of eQVzz/h, for the isotope's tabulated quadrupole moment Q (Stone, IAEA, INDC(NDS)-0833, 2021). A site's number counts its element's sites in the structure's order."], "caution": "Some of these results are doubtful; see the notes after them.", "structure": {"cell": {"a": 7.11, "b": 7.216, "c": 3.772}, "sites": [["Ni", "2a", 0, 0, 0], ["Ni", "4h", 0.271, 0, 0.5], ["Zn", "2b", 0.5, 0, 0], ["Zn", "4e", 0.25, 0.25, 0], ["Zn", "4j", 0, 0.2234, 0.5]], "relaxed_in": "r²SCAN", "starting_structure": "a calculated one from the Alexandria database"}, "values": {"sites": {"Ni1": {"Vzz_1e21_V_per_m2": 1.18, "asymmetry": 0.82, "isotope": "61Ni", "quadrupole_coupling_size_MHz": 4.64, "highest_NQR_line_MHz": 2.57}, "Ni2": {"Vzz_1e21_V_per_m2": 0.87, "asymmetry": 0.83, "isotope": "61Ni", "quadrupole_coupling_size_MHz": 3.4, "highest_NQR_line_MHz": 1.88}, "Zn1": {"Vzz_1e21_V_per_m2": 5.22, "asymmetry": 0.57, "Vzz_axis": "along b", "isotope": "67Zn", "quadrupole_coupling_size_MHz": 15.4, "highest_NQR_line_MHz": 4.37}, "Zn2": {"Vzz_1e21_V_per_m2": 3.68, "asymmetry": 0.95, "Vzz_axis": "at 20° to its shortest bond (to Zn)", "isotope": "67Zn", "quadrupole_coupling_size_MHz": 10.9, "highest_NQR_line_MHz": 2.89}, "Zn3": {"Vzz_1e21_V_per_m2": -1.65, "asymmetry": 0.29, "Vzz_axis": "along b", "isotope": "67Zn", "quadrupole_coupling_size_MHz": 4.85, "highest_NQR_line_MHz": 1.43}}}, "ground_state": {"method": "r²SCAN", "program": "our DFT code", "energy_above_hull_meV_per_atom": 33, "magnetic_order": "none"}, "notes_on_the_results": {"notes": ["The gradient at Ni1 and Ni2 is less sure than the known error says. In our repeats of gradients over 0.3 × 10²¹ V/m² that passed our other checks, our DFT code's and VASP's sizes differed by over a quarter at 17 of 48 sites of Ni and 12 of 44 of Ir, against 4% of all others.", "At Ni1 and Ni2, a coarser mesh of k-points may change the gradient by up to a quarter, or by 0.04 × 10²¹ V/m² where it is small.", "Where the asymmetry is near 1, Vzz's sign and axis say little.", "The remaining notes are on the crystal's structure and ground state.", "Another structure of this formula, one from Alexandria in space group I4/mmm, lies 9 meV per atom below the crystal."]}, "run_times": {"this_property": ["Our DFT code, r²SCAN single point with electric field gradients, 2 runs (8 atoms): 12 s (1,960 k-points) and 34 s (3,840 k-points) on 16 vCPUs."]}}